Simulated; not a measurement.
{"material": "amorphous Nb₀.₆Ga₀.₄O₂.₁ on GaN", "family": "amorphous insulators on GaN and silicon carbide", "design": {"channel": "GaN", "host": "Nb", "guest": "Ga", "share": 0.4, "nitrogen": 0}, "what": "one cell of amorphous Nb₀.₆Ga₀.₄O₂.₁", "formula": "Ga14Nb20O71", "method": "Quenched from the melt with the learned potential PET-MAD, which also gave the vibrations, and relaxed with its cell in r²SCAN (our DFT code). The gap with vibrations is from one snapshot, so its difference from the gap at rest is noisy. A gap is at Γ. It passes over one filled level for every 20 anions, and up to as many empty ones that are spread over fewer than ten atoms. The number of empty levels that are passed over is 1 in r²SCAN, 1 in HSE06, and in dielectric-dependent PBE0 1 at rest and 4 in the snapshot. So those four gaps may not all end on the same level. With 1 empty level passed over in each, and the same filled ones, the gaps would be 3.55, 4.63, 5.46 and 4.80 eV. Our DFT code is version 0.2.0, and VASP is version 6.6.1, in our patched build r10. PET-MAD gives forces in two ways, as the gradient of its energy and by a quicker direct prediction, which needn't agree with it. This cell was quenched with the gradient, and the glasses in the method's own check against measurements with the direct forces. The optical permittivity is from r²SCAN in VASP.", "check_against_measurements": {"summary": "Barriers for holes were compared with 18 photoemission values from three groups, mostly of simple oxides on GaN. A change of insulator within one group's values was 0.63 eV off, against 1.03 eV for predicting no change, but among the metal oxides alone it was hardly better than predicting no change. Barriers for electrons failed the same check (1.6 eV off, no better than no change), and oxynitrides, the interface's own dipole and the other properties are unchecked.", "properties": {"barrier for holes": {"bar": "missed, with an error in a change of 0.63 eV, where 0.5 was allowed and predicting no change gives 1.03", "least_change_taken_as_resolved": "0.65 eV"}}, "failed": {"barrier for electrons": "an error in a change of 1.63 eV, against a bar of 0.50 and 1.60 for predicting no change"}}, "known_limit": "Against 12 measured cases on GaN and SiC, ten of this method's conduction edges were within about 0.8 eV, as often high as low. MgO's was about 3 eV too low, and that of an oxide of Al and Ti 1.5 eV too high. So a change in the barrier for electrons between insulators was no better than predicting none.", "caveats": ["By our own rule, a cell is partly crystallised if its cations' strongest Bragg peak is over half a perfect crystal's. Glassy ones have 0.15 to 0.4 of it, and some lie between.", "The hybrid's gaps of these glasses can miss those of real films by about 2 eV either way. Silica's is 9.9 eV against a measured 8.9 (Afanas'ev and Stesmans, 2000), and MgO's barriers on GaN are 2.3 eV for holes and 0.1 for electrons, against a measured 1.2 and 2.8 (Supardan and colleagues, 2019)."], "quench_ps": 14.4, "partly_crystallised": false, "density_g_cm3": 4.246, "optical_permittivity_zz": 3.885, "gap_ev": {"r2scan": 3.552, "hse06": 4.625, "dielectric_dependent_pbe0": 5.463, "dielectric_dependent_pbe0_with_vibrations": 5.219}, "cations": {"Ga": {"anions_around": 4.429, "median_bond_angstrom": 1.871}, "Nb": {"anions_around": 5.15, "median_bond_angstrom": 1.92}}, "largest_force_left_ev_angstrom": 0.048, "structure_from_learned_potential": {"lattice_angstrom": [[11.646, 0.0, 0.0], [0.0, 11.646, 0.0], [0.0, 0.0, 11.646]], "sites_fractional": [["O", 0.0032, 0.5324, 0.3266], ["Ga", 0.4942, 0.5217, 0.5388], ["Nb", 0.5061, 0.0371, 0.3148], ["O", 0.5129, 0.4185, 0.4248], ["Ga", 0.7949, 0.8001, 0.8706], ["Ga", 0.6591, 0.7437, 0.3601], ["O", 0.0937, 0.7184, 0.837], ["O", 0.8259, 0.1828, 0.809], ["O", 0.8131, 0.5991, 0.147], ["O", 0.4451, 0.8995, 0.6232], ["O", 0.0437, 0.1442, 0.1496], ["O", 0.4439, 0.075, 0.8409], ["O", 0.3939, 0.8503, 0.8524], ["Nb", 0.5103, 0.9531, 0.7663], ["O", 0.1386, 0.8809, 0.6589], ["Nb", 0.328, 0.8883, 0.001], ["Ga", 0.9363, 0.9787, 0.3284], ["Nb", 0.502, 0.4826, 0.2683], ["Ga", 0.6283, 0.8716, 0.106], ["Ga", 0.1714, 0.2231, 0.1712], ["O", 0.6076, 0.0539, 0.6701], ["O", 0.2844, 0.241, 0.0662], ["O", 0.8568, 0.6561, 0.9204], ["O", 0.075, 0.9809, 0.4223], ["O", 0.4524, 0.1836, 0.2824], ["Ga", 0.2088, 0.0215, 0.343], ["Nb", 0.5019, 0.7043, 0.9018], ["O", 0.1882, 0.9245, 0.9258], ["O", 0.9334, 0.4401, 0.5767], ["O", 0.081, 0.7559, 0.36], ["O", 0.9562, 0.8696, 0.2122], ["O", 0.4087, 0.2254, 0.5284], ["O", 0.1606, 0.5515, 0.0057], ["O", 0.9758, 0.4761, 0.8861], ["O", 0.7743, 0.4327, 0.4137], ["Nb", 0.8275, 0.8577, 0.5671], ["O", 0.5964, 0.0885, 0.4372], ["Nb", 0.4119, 0.8225, 0.4853], ["Nb", 0.8479, 0.5215, 0.3015], ["O", 0.2603, 0.767, 0.091], ["O", 0.1976, 0.6156, 0.2306], ["O", 0.3401, 0.2826, 0.8378], ["O", 0.7643, 0.8438, 0.0225], ["Nb", 0.0821, 0.8882, 0.8047], ["Nb", 0.9343, 0.1283, 0.7097], ["O", 0.2081, 0.2973, 0.6382], ["O", 0.5272, 0.6796, 0.7444], ["O", 0.5248, 0.271, 0.6981], ["O", 0.7499, 0.4058, 0.9721], ["Nb", 0.3644, 0.3159, 0.6802], ["O", 0.9353, 0.2678, 0.9977], ["O", 0.9632, 0.7838, 0.5611], ["O", 0.1867, 0.9246, 0.2193], ["O", 0.6134, 0.4044, 0.1868], ["O", 0.6494, 0.5377, 0.5932], ["Nb", 0.7711, 0.4181, 0.584], ["O", 0.8246, 0.915, 0.4211], ["Ga", 0.7593, 0.5602, 0.0023], ["Nb", 0.3927, 0.1893, 0.9642], ["O", 0.258, 0.8036, 0.4756], ["O", 0.675, 0.779, 0.5223], ["O", 0.7468, 0.188, 0.1017], ["Nb", 0.1611, 0.4722, 0.3023], ["O", 0.4548, 0.6714, 0.5127], ["O", 0.0091, 0.7122, 0.0863], ["O", 0.7208, 0.2616, 0.5648], ["O", 0.7823, 0.4069, 0.7413], ["O", 0.3918, 0.4659, 0.6466], ["O", 0.0531, 0.0605, 0.7834], ["O", 0.5258, 0.2553, 0.0045], ["Ga", 0.6601, 0.3116, 0.0682], ["Nb", 0.8922, 0.2154, 0.1667], ["Nb", 0.1129, 0.7819, 0.2129], ["O", 0.5685, 0.6176, 0.3093], ["O", 0.3763, 0.6232, 0.9377], ["O", 0.7099, 0.8061, 0.2243], ["O", 0.8748, 0.364, 0.216], ["O", 0.9287, 0.8811, 0.8411], ["O", 0.8532, 0.001, 0.6413], ["O", 0.8004, 0.6572, 0.3671], ["O", 0.9877, 0.1895, 0.5521], ["O", 0.7728, 0.7614, 0.7147], ["O", 0.3666, 0.033, 0.0481], ["Nb", 0.5832, 0.1795, 0.5774], ["Ga", 0.8479, 0.7676, 0.1436], ["Ga", 0.65, 0.6874, 0.651], ["Nb", 0.888, 0.3397, 0.8702], ["O", 0.6219, 0.8738, 0.8441], ["O", 0.5778, 0.0024, 0.179], ["O", 0.3197, 0.4089, 0.328], ["O", 0.8748, 0.1156, 0.2929], ["O", 0.4927, 0.8176, 0.041], ["O", 0.2227, 0.1788, 0.3201], ["Ga", 0.2902, 0.6054, 0.077], ["Ga", 0.353, 0.2612, 0.3797], ["O", 0.1253, 0.3757, 0.1892], ["O", 0.5243, 0.8541, 0.3653], ["Ga", 0.1035, 0.8395, 0.5033], ["O", 0.3591, 0.9874, 0.3873], ["Nb", 0.0557, 0.3282, 0.5795], ["Nb", 0.0331, 0.6195, 0.9443], ["O", 0.1244, 0.392, 0.4477], ["O", 0.6231, 0.6286, 0.9684], ["O", 0.9985, 0.2942, 0.7435], ["O", 0.4034, 0.5297, 0.1522]]}, "structure_after_r2scan": {"lattice_angstrom": [[11.551, -0.034, 0.014], [-0.034, 11.487, 0.037], [0.014, 0.037, 11.703]], "sites_fractional": [["O", 0.0, 0.5299, 0.3275], ["Ga", 0.4936, 0.5132, 0.5287], ["Nb", 0.5085, 0.0357, 0.3176], ["O", 0.5039, 0.398, 0.422], ["Ga", 0.79, 0.8034, 0.8688], ["Ga", 0.6568, 0.7421, 0.3595], ["O", 0.0983, 0.7231, 0.8434], ["O", 0.8285, 0.1882, 0.8056], ["O", 0.8086, 0.5984, 0.1479], ["O", 0.4415, 0.8956, 0.6247], ["O", 0.0532, 0.1444, 0.1479], ["O", 0.4372, 0.0708, 0.8429], ["O", 0.3884, 0.8435, 0.85], ["Nb", 0.5055, 0.9493, 0.7676], ["O", 0.1387, 0.8782, 0.6572], ["Nb", 0.3254, 0.8924, 0.9976], ["Ga", 0.9363, 0.9823, 0.3322], ["Nb", 0.4973, 0.478, 0.2628], ["Ga", 0.6244, 0.8722, 0.1037], ["Ga", 0.1801, 0.2269, 0.18], ["O", 0.6091, 0.0482, 0.6739], ["O", 0.2946, 0.2514, 0.0755], ["O", 0.8534, 0.6587, 0.9223], ["O", 0.0742, 0.9827, 0.427], ["O", 0.4575, 0.1845, 0.2859], ["Ga", 0.211, 0.0254, 0.351], ["Nb", 0.4965, 0.6993, 0.9012], ["O", 0.189, 0.9371, 0.9182], ["O", 0.9346, 0.4423, 0.5661], ["O", 0.0751, 0.7551, 0.3607], ["O", 0.9534, 0.8757, 0.2133], ["O", 0.4138, 0.2141, 0.5349], ["O", 0.153, 0.5483, 0.0122], ["O", 0.9764, 0.4821, 0.8774], ["O", 0.7644, 0.4295, 0.41], ["Nb", 0.8235, 0.8561, 0.5661], ["O", 0.6014, 0.0839, 0.4401], ["Nb", 0.4101, 0.8195, 0.486], ["Nb", 0.8424, 0.5198, 0.3011], ["O", 0.2512, 0.7721, 0.0839], ["O", 0.1988, 0.6214, 0.2307], ["O", 0.3424, 0.2839, 0.8408], ["O", 0.7622, 0.8479, 0.0214], ["Nb", 0.0817, 0.8918, 0.8014], ["Nb", 0.9322, 0.1333, 0.6983], ["O", 0.2133, 0.2828, 0.6365], ["O", 0.5249, 0.6708, 0.7468], ["O", 0.5337, 0.2712, 0.6989], ["O", 0.7516, 0.4037, 0.9701], ["Nb", 0.3695, 0.3084, 0.6818], ["O", 0.9437, 0.2728, 0.9946], ["O", 0.9595, 0.7804, 0.5621], ["O", 0.1889, 0.9267, 0.2277], ["O", 0.6102, 0.3999, 0.1815], ["O", 0.6461, 0.5328, 0.5864], ["Nb", 0.7743, 0.4159, 0.5813], ["O", 0.8211, 0.9154, 0.4203], ["Ga", 0.7553, 0.5601, 0.0041], ["Nb", 0.3931, 0.1916, 0.9682], ["O", 0.2557, 0.7985, 0.4746], ["O", 0.6707, 0.7766, 0.5216], ["O", 0.7571, 0.1809, 0.099], ["Nb", 0.1587, 0.4787, 0.3092], ["O", 0.4513, 0.6659, 0.5136], ["O", 0.0042, 0.716, 0.0886], ["O", 0.7321, 0.2536, 0.5693], ["O", 0.7846, 0.4158, 0.7373], ["O", 0.3911, 0.4588, 0.64], ["O", 0.0522, 0.0654, 0.7689], ["O", 0.5341, 0.2471, 0.0014], ["Ga", 0.6664, 0.3047, 0.0693], ["Nb", 0.9017, 0.2175, 0.1649], ["Nb", 0.1097, 0.7858, 0.2147], ["O", 0.5687, 0.6057, 0.3222], ["O", 0.3685, 0.6184, 0.9379], ["O", 0.7043, 0.8021, 0.2209], ["O", 0.8726, 0.3675, 0.2097], ["O", 0.9266, 0.8831, 0.8367], ["O", 0.8509, 0.0031, 0.637], ["O", 0.8, 0.6589, 0.3663], ["O", 0.9923, 0.1963, 0.5448], ["O", 0.7677, 0.7602, 0.7132], ["O", 0.3624, 0.0362, 0.0539], ["Nb", 0.5887, 0.1747, 0.5795], ["Ga", 0.8459, 0.7706, 0.1427], ["Ga", 0.6449, 0.6821, 0.6494], ["Nb", 0.8887, 0.3418, 0.8687], ["O", 0.6184, 0.8689, 0.8456], ["O", 0.5771, 0.0027, 0.1801], ["O", 0.3243, 0.4131, 0.3139], ["O", 0.8831, 0.1248, 0.297], ["O", 0.4872, 0.8193, 0.0381], ["O", 0.2297, 0.1846, 0.329], ["Ga", 0.2845, 0.6075, 0.0784], ["Ga", 0.3683, 0.2716, 0.3862], ["O", 0.1191, 0.3737, 0.2034], ["O", 0.521, 0.8492, 0.3628], ["Ga", 0.101, 0.8363, 0.5037], ["O", 0.3613, 0.9868, 0.3939], ["Nb", 0.0638, 0.3334, 0.5821], ["Nb", 0.0303, 0.6225, 0.9461], ["O", 0.1444, 0.4166, 0.4631], ["O", 0.617, 0.6248, 0.9725], ["O", 0.0026, 0.3022, 0.7377], ["O", 0.4092, 0.5444, 0.1501]]}, "run_times": ["r²SCAN and HSE06 on the channel's crystal in our DFT code (4 atoms): 11 s on 16 vCPUs (Intel Xeon).", "melt and quench of the insulator on the channel with PET-MAD, 10 runs (289 atoms): 791 to 2,173 s each on 16 vCPUs (AMD EPYC, Intel Xeon).", "r²SCAN relaxation of the stack in our DFT code, 10 runs (379 atoms): 375 to 1,860 s each on 16 vCPUs (AMD EPYC, Intel Xeon).", "melt, quench and vibrations of the glass with PET-MAD, on its energy's gradient, 6 runs (105 atoms): 4,469 to 4,673 s each on 4 vCPUs (AMD EPYC).", "r²SCAN relaxation of the glass in our DFT code, 6 runs (105 atoms): 215 to 666 s each on 16 vCPUs (AMD EPYC, Intel Xeon).", "levels of the glass in our DFT code, once with HSE06 and twice with dielectric-dependent PBE0, 6 runs (105 atoms): 291 to 529 s each on 16 vCPUs (AMD EPYC, Intel Xeon)."]}